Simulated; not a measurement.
{"formula": "DyCo2Ge2", "space_group": "I4/mmm", "property": "magnetic ground state among collinear orders", "method": {"name": "r²SCAN", "program": "our DFT code", "known_error": "On metals of V to Ni other than oxides and halides in our tests, it told rightly whether a magnet has a net moment or is an antiferromagnet in 82 of 96, made strong magnets' net moments 14% too large on average, and gave moments to 13 of 22 that have no magnetic order. Its competing phases and elements may have used one too. Put on one zero, their energies agreed within 0.13 meV per atom in nine of ten, but about one magnetic run in fifty ended in another state."}, "notes": ["The moments are spins alone, and a site's is that within a sphere whose radius is about 0.4 of its atom's shortest bond.", "Dy is calculated as trivalent, with its 4f electrons held in the core, so their moment and levels are left out. Its PAW file is pslibrary's, regenerated with an added f projector that was set by agreement with VASP.", "r²SCAN can give a metal moments that are too large, or that the real one lacks, and can choose the wrong order."], "caution": "Some of these results are doubtful; see the notes after them.", "values": {"magnetic_order_without_4f_moments": "antiferromagnetic", "kind_of_order_is_decided_in_this_method": true, "net_moment_without_4f_moments_μB_per_formula_unit": 0.0, "site_moments_without_4f_moments_μB": {"Co": [0.9, -0.9]}, "list_of_orders": [{"order": "the ground state's order (spins opposed in half of the Co–Co pairs at 2.83 Å and all at 4.91 Å)", "energy_meV_per_magnetic_atom": -27}, {"order": "spins opposed in half of the Co–Co pairs at 2.83 Å and none at 4.91 Å", "energy_meV_per_magnetic_atom": -19.6}, {"order": "spins opposed in all of the Co–Co pairs at 2.83 Å and none at 4.91 Å", "energy_meV_per_magnetic_atom": -5.8}, {"order": "parallel spins (0.6 μB on Co)", "energy_meV_per_magnetic_atom": 0}]}, "structure": {"cell": {"a": 3.996, "c": 9.828}, "sites": [["Dy", "2a", 0, 0, 0], ["Co", "4d", 0, 0.5, 0.25], ["Ge", "4e", 0, 0, 0.3698]], "relaxed_in": "r²SCAN", "starting_structure": "a calculated one from the Materials Project"}, "measured": ["The measured magnetic order of its Dy atoms is antiferromagnetic, down to 1.8 K, by magnetisation and specific heat, on a single crystal (Kong et al., arXiv:1311.3321, 2013). The calculation holds the 4f electrons of Dy in the core, and so leaves out their moments.", "A real order can be non-collinear, or repeat over a longer distance than any of the few arrangements that are calculated."], "ground_state": {"method": "r²SCAN", "program": "our DFT code", "energy_above_hull_meV_per_atom": 0}, "notes_on_the_results": {"notes": ["By their coarse meshes of k-points, the list's energies can be several meV off.", "Spins are opposed in half of the Co–Co pairs at 2.83 Å and in all at 4.00 Å.", "This is the lowest state found from 16 collinear starts. The list's distances and energies, per Co, are from rougher runs with fewer k-points, on one structure close to the final one. With the two compared states relaxed and with the full k-points, this state lies 28 meV per Co below the state without moments. The list leaves out further states, from +0.5 up.", "In its magnetic order, a distortion strains the crystal by up to 1.1%, which is averaged out in the structure that is given."]}}